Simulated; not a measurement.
{"material": "HfO2 with Mg on 3.12% of the cation sites and Nb on 6.25% of the cation sites, stress-free", "wanted": "its permittivity, stiffness and piezoelectric constants", "series": ["Fluorite oxides with 1 Mg on cation sites and 2 Nb on cation sites, in a cell of 32 formula units, stress-free: the host changes", "HfO2 with 1 X on cation sites and 2 Nb on cation sites, in a cell of 32 formula units, stress-free: the element X changes", "HfO2 with n Mg on cation sites and 2n Nb on cation sites, in a cell of 32 formula units, stress-free: the number n changes"], "method": "Plane-wave PAW DFT in our DFT code, at 0 K, in a neutral periodic cell of 32 formula units, Hf29Nb2MgO64, with a smooth cutoff centred at 570 eV (510 in HSE06). Structures were searched with the learned potential PET-MAD, and relaxed on the forces of r²SCAN+rVV10. The cations are in one fixed quasi-random arrangement. The search for the tetragonal phase leans against forms in which Hf and Zr lose their eighth bond, so such a form can lie lower. The cell's edges are relaxed and its angles held, but for the monoclinic one. Values in r²SCAN, PBEsol, LDA and HSE06 are each relaxed again in that functional, on its own lattice. Gaps are between the last filled and the first empty level on four k-points that include Γ, after a search for lower electronic states. Optical permittivities and Born charges are by perturbation theory, on k-points that our DFT code refines. The ions' harmonic response, the stiffness and the Berry phases are by finite differences on the k-point (¼, ¼, ¼), and in HSE06 on those four points.", "definitions": "Permittivities are relative and at fixed strain, stiffnesses are at fixed field, and piezoelectric constants are the proper ones. All are those of one domain, with no part from moving walls, hopping defects or a change of phase. Axes 1, 2 and 3 are x, y and z, which lie along or near each cell's a, b and c. In the polar phase a is the long axis, and c points along the polarisation as counted from the fluorite structure. The tetragonal phase has a cell like the fluorite's, and its fourfold axis is that of its largest shift, which is usually a. d33f is along c, with the plane across it clamped. A mean is a third of the trace. The effective polar frequency is that at which one vibration with all the Born charges' strength would give the ions' part of the permittivity. The shifts are means along axis 3, for a field or a strain along it, and linearity is tested only there. Coordinations are Hoppe's effective ones.", "known_errors": ["Mean errors of r²SCAN+rVV10 against measurements at room temperature, with marks that were set beforehand: monoclinic and polar fluorites' static permittivity, 17% on 4 values (mark 25%); bulk yttria-stabilised zirconia's static permittivity, 21% on 4 values (mark 20%) and 44% on 1 change with doping, which misses; doped tetragonal and cubic films' static permittivity, 41% on 6 values (mark 25%), which misses; yttria-stabilised zirconia's optical permittivity, 9% on 1 value (mark 10%).", "For HfO2 and its alloys alone, the sizes were off by these amounts: static permittivity −31 to +145% (8 values).", "For ZrO2 and its alloys alone, the sizes were off by these amounts: static permittivity −11 to +27% (6 values); optical permittivity +9% (1 value).", "Laboratories differ by up to about half on these permittivities. Stiffnesses, piezoelectric constants, strained films and uncompensated vacancies weren't checked against measurements.", "Against denser k-meshes, in one or two doped cells, the semilocal permittivities, stiffnesses and e33 moved by 0.2% at most, and the shears' e by under 2%, but the one k-point splits tetragonal HfO2's two equal principal values by up to 6%.", "In 16 polar cells VASP, along our DFT code's patterns of shifts, differed on average by 2.9% in the ions' part of ε33, 3.7% in e33 and 0.6% in C33.", "In 3 doped hafnias, the standard deviation between two or three quasi-random arrangements was 0 to 2% in the monoclinic phase's mean static permittivity, 1 to 5% in the polar one's, 18 to 39% in the tetragonal one's and 7 to 43% in e33.", "In 5 doped zirconias, the standard deviation between two or three quasi-random arrangements was 0 to 1% in the monoclinic phase's mean static permittivity, 1 to 10% in the polar one's, 2 to 7% in the tetragonal one's and 3 to 32% in e33."], "doubts": ["Some of these results are doubtful; see the notes after them."], "phases": {"polar orthorhombic (Pca2₁)": {"mean_static_permittivity": {"r²SCAN+rVV10": 21.9, "r²SCAN": 22.7, "PBEsol": 23.3, "LDA": 22.0, "HSE06": 22.0}, "static_permittivity_11_22_33": {"r²SCAN+rVV10": [19.5, 24.0, 22.3], "r²SCAN": [20.0, 25.0, 23.2], "PBEsol": [20.8, 25.9, 23.2], "LDA": [19.8, 24.5, 21.7], "HSE06": [19.2, 24.1, 22.7]}, "mean_optical_permittivity": {"r²SCAN+rVV10": 4.82, "r²SCAN": 4.79, "PBEsol": 5.24, "LDA": 5.26, "HSE06": 4.48}, "e33_C_per_m2": {"r²SCAN+rVV10": -1.42, "r²SCAN": -1.32, "PBEsol": -1.35, "LDA": -1.48, "HSE06": -1.35}, "e31_C_per_m2": {"r²SCAN+rVV10": -1.78, "r²SCAN": -2.13, "PBEsol": -1.73, "LDA": -1.4, "HSE06": -2.21}, "e32_C_per_m2": {"r²SCAN+rVV10": -1.52, "r²SCAN": -1.55, "PBEsol": -1.47, "LDA": -1.4, "HSE06": -1.52}, "e15_C_per_m2": {"r²SCAN+rVV10": -0.27, "r²SCAN": -0.34, "PBEsol": -0.26, "LDA": -0.18, "HSE06": -0.36}, "e24_C_per_m2": {"r²SCAN+rVV10": 0.66, "r²SCAN": 0.65, "PBEsol": 0.7, "LDA": 0.72, "HSE06": 0.56}, "d33_pm_per_V": {"r²SCAN+rVV10": -2.0, "r²SCAN": -1.5, "PBEsol": -2.0, "LDA": -2.5, "HSE06": -1.6}, "d31_pm_per_V": {"r²SCAN+rVV10": -3.2, "r²SCAN": -4.8, "PBEsol": -3.3, "LDA": -1.8, "HSE06": -5.3}, "d32_pm_per_V": {"r²SCAN+rVV10": -1.9, "r²SCAN": -1.7, "PBEsol": -1.9, "LDA": -1.9, "HSE06": -1.5}, "d15_pm_per_V": {"r²SCAN+rVV10": -2.8, "r²SCAN": -3.9, "PBEsol": -2.9, "LDA": -1.9, "HSE06": -4.2}, "d24_pm_per_V": {"r²SCAN+rVV10": 6.9, "r²SCAN": 7.0, "PBEsol": 8.0, "LDA": 7.7, "HSE06": 5.9}, "d33f_pm_per_V": {"r²SCAN+rVV10": -3.55, "r²SCAN": -3.29, "PBEsol": -3.54, "LDA": -3.75, "HSE06": -3.34}, "C11_C22_C33_GPa": {"r²SCAN+rVV10": [393, 408, 398], "r²SCAN": [362, 405, 400], "PBEsol": [375, 389, 381], "LDA": [417, 409, 395], "HSE06": [352, 411, 405]}, "C23_C13_C12_GPa": {"r²SCAN+rVV10": [130, 111, 149], "r²SCAN": [128, 100, 136], "PBEsol": [126, 111, 145], "LDA": [136, 128, 165], "HSE06": [128, 95, 131]}, "C44_C55_C66_GPa": {"r²SCAN+rVV10": [95, 95, 136], "r²SCAN": [93, 88, 130], "PBEsol": [88, 88, 128], "LDA": [93, 98, 138], "HSE06": [95, 85, 128]}, "Hill_bulk_and_shear_moduli_GPa": {"r²SCAN+rVV10": [220, 117], "r²SCAN": [210, 113], "PBEsol": [212, 110], "LDA": [231, 117], "HSE06": [207, 114]}, "gap_eV": {"r²SCAN+rVV10": 3.49, "r²SCAN": 3.51, "PBEsol": 3.09, "LDA": 3.1, "HSE06": 4.73}, "lattice_constants_A": {"r²SCAN+rVV10": [5.225, 5.004, 5.035], "r²SCAN": [5.242, 5.016, 5.051], "PBEsol": [5.222, 5.004, 5.033], "LDA": [5.175, 4.964, 4.989], "HSE06": [5.24, 5.019, 5.052]}, "what_explains_them_in_r²SCAN+rVV10": {"volume_per_cation_site_A3": 32.91, "density_g_per_cm3": 10.108, "by_element": {"Nb": {"coordination": 6.6, "bond_A": 2.046, "bader_charge_e": 2.88, "mean_born_charge_e": 6.15, "shift_against_O_pm_per_MV_per_cm": 0.68, "shift_against_O_pm_per_percent_of_strain": -0.9}, "Hf": {"coordination": 6.7, "bond_A": 2.128, "bader_charge_e": 2.73, "mean_born_charge_e": 5.22, "shift_against_O_pm_per_MV_per_cm": 0.69, "shift_against_O_pm_per_percent_of_strain": -1.03}, "Mg": {"coordination": 6.3, "bond_A": 2.156, "bader_charge_e": 1.78, "mean_born_charge_e": 2.4, "shift_against_O_pm_per_MV_per_cm": 0.87, "shift_against_O_pm_per_percent_of_strain": -1.36}, "O": {"coordination": 3.4, "bond_A": 2.122, "bader_charge_e": -1.36, "mean_born_charge_e": -2.6}}, "largest_shear_stress_that_the_held_shape_leaves_GPa": 0.4, "anions'_mean_polar_shift_A": 0.284, "effective_polar_frequency_per_cm": 308, "ions'_part_of_the_permittivity_33": {"linear": 17.6, "between fields of ±1 MV/cm": 17.6}, "with_the_ions_clamped": {"e33_C_per_m2": 0.62, "C33_GPa": 453}, "ions'_part_of_e33_C_per_m2": {"linear": -2.03, "between strains of ±0.5%": -2.04}}}, "tetragonal (P4₂/nmc)": {"mean_static_permittivity": {"r²SCAN+rVV10": 68.7, "r²SCAN": 32.7, "PBEsol": 73.7, "LDA": 60.5, "HSE06": 26.6}, "static_permittivity's_principal_values": {"r²SCAN+rVV10": [17.5, 87.3, 101.5], "r²SCAN": [17.4, 38.9, 41.9], "PBEsol": [18.8, 92.2, 110.0], "LDA": [18.9, 74.3, 88.4], "HSE06": [16.4, 29.3, 33.9]}, "mean_optical_permittivity": {"r²SCAN+rVV10": 4.8, "r²SCAN": 4.72, "PBEsol": 5.22, "LDA": 5.28, "HSE06": 4.39}, "gap_eV": {"r²SCAN+rVV10": 3.83, "r²SCAN": 3.81, "PBEsol": 3.41, "LDA": 3.4, "HSE06": 5.17}, "lattice_constants_A": {"r²SCAN+rVV10": [5.185, 5.043, 5.04], "r²SCAN": [5.223, 5.08, 5.057], "PBEsol": [5.177, 5.042, 5.039], "LDA": [5.1, 4.998, 4.997], "HSE06": [5.234, 5.092, 5.066]}, "share_of_Hf_and_Zr_with_eight_bonds_of_those_that_vacancies_allow": {"r²SCAN+rVV10": 0.9, "r²SCAN": 0.38, "PBEsol": 0.86, "LDA": 1.0, "HSE06": 0.34}, "no_value": {"r²SCAN+rVV10": "It's unstable against some strain, so nothing that rests on its stiffness is given."}, "what_explains_them_in_r²SCAN+rVV10": {"volume_per_cation_site_A3": 32.95, "density_g_per_cm3": 10.097, "by_element": {"Nb": {"coordination": 4.4, "bond_A": 1.926, "bader_charge_e": 2.85, "mean_born_charge_e": 6.07, "shift_against_O_pm_per_MV_per_cm": 2.91}, "Hf": {"coordination": 6.6, "bond_A": 2.133, "bader_charge_e": 2.74, "mean_born_charge_e": 5.28, "shift_against_O_pm_per_MV_per_cm": 4.28}, "Mg": {"coordination": 5.6, "bond_A": 2.104, "bader_charge_e": 1.77, "mean_born_charge_e": 2.29, "shift_against_O_pm_per_MV_per_cm": 2.62}, "O": {"coordination": 3.2, "bond_A": 2.117, "bader_charge_e": -1.36, "mean_born_charge_e": -2.62}}, "largest_shear_stress_that_the_held_shape_leaves_GPa": 0.5, "anions'_mean_tetragonal_shift_along_a_b_c_A": [0.29, 0.04, 0.04], "effective_polar_frequency_per_cm": 159, "ions'_part_of_the_permittivity_33": {"linear": 90.7, "between fields of ±1 MV/cm": 100.8}}}, "monoclinic (P2₁/c)": {"mean_static_permittivity": {"r²SCAN+rVV10": 18.3, "r²SCAN": 18.6, "PBEsol": 19.2, "LDA": 18.3, "HSE06": 18.0}, "static_permittivity's_principal_values": {"r²SCAN+rVV10": [14.8, 19.1, 20.8], "r²SCAN": [15.2, 19.4, 21.3], "PBEsol": [15.6, 20.0, 22.1], "LDA": [14.8, 19.1, 21.1], "HSE06": [15.0, 18.7, 20.4]}, "mean_optical_permittivity": {"r²SCAN+rVV10": 4.67, "r²SCAN": 4.63, "PBEsol": 5.05, "LDA": 5.08, "HSE06": 4.33}, "Hill_bulk_and_shear_moduli_GPa": {"r²SCAN+rVV10": [186, 101]}, "gap_eV": {"r²SCAN+rVV10": 3.44, "r²SCAN": 3.4, "PBEsol": 3.0, "LDA": 3.04, "HSE06": 4.57}, "lattice_constants_A": {"r²SCAN+rVV10": [5.253, 5.077, 5.171], "r²SCAN": [5.289, 5.1, 5.168], "PBEsol": [5.264, 5.084, 5.163], "LDA": [5.206, 5.035, 5.13], "HSE06": [5.295, 5.112, 5.16]}, "what_explains_them_in_r²SCAN+rVV10": {"angles_deg": [90.0, 90.0, 99.2], "volume_per_cation_site_A3": 34.03, "density_g_per_cm3": 9.775, "by_element": {"Nb": {"coordination": 6.6, "bond_A": 2.045, "bader_charge_e": 2.88, "mean_born_charge_e": 6.16, "shift_against_O_pm_per_MV_per_cm": 0.6}, "Hf": {"coordination": 6.7, "bond_A": 2.123, "bader_charge_e": 2.72, "mean_born_charge_e": 5.16, "shift_against_O_pm_per_MV_per_cm": 0.51}, "Mg": {"coordination": 6.3, "bond_A": 2.152, "bader_charge_e": 1.78, "mean_born_charge_e": 2.39, "shift_against_O_pm_per_MV_per_cm": 0.73}, "O": {"coordination": 3.4, "bond_A": 2.119, "bader_charge_e": -1.35, "mean_born_charge_e": -2.57}}, "largest_shear_stress_that_the_held_shape_leaves_GPa": 0.3, "effective_polar_frequency_per_cm": 341, "ions'_part_of_the_permittivity_33": {"linear": 14.4, "between fields of ±1 MV/cm": 14.4}}}}, "changes": {"from": "HfO2, stress-free", "the polar phase's mean static permittivity": {"r²SCAN+rVV10": 1.0, "r²SCAN": 1.1, "PBEsol": 1.0, "LDA": 0.9, "HSE06": 1.2, "methods_agree_on_the_sign": "yes"}, "the polar phase's e33, in C/m²": {"r²SCAN+rVV10": -0.02, "r²SCAN": -0.05, "PBEsol": -0.01, "LDA": -0.01, "HSE06": -0.05, "methods_agree_on_the_sign": "too close to tell"}, "the polar phase's d33 with its plane clamped, in pm/V": {"r²SCAN+rVV10": -0.13, "r²SCAN": -0.19, "PBEsol": -0.12, "LDA": -0.11, "HSE06": -0.23, "methods_agree_on_the_sign": "yes"}, "the tetragonal phase's mean static permittivity": {"r²SCAN+rVV10": -10.9, "r²SCAN": -89.4, "PBEsol": -11.7, "LDA": 4.3, "HSE06": -54.7, "methods_agree_on_the_sign": "no"}, "the monoclinic phase's mean static permittivity": {"r²SCAN+rVV10": 1.0, "r²SCAN": 1.0, "PBEsol": 1.0, "LDA": 0.8, "HSE06": 1.0, "methods_agree_on_the_sign": "yes"}}, "r²SCAN+rVV10_structure_of_the_polar_phase": {"cell_A": [[10.449, 0.0, 0.0], [0.0, 10.008, 0.0], [0.0, 0.0, 10.07]], "fractional_positions": {"Nb": "0.9826 0.9916 0.0002; 0.4852 0.4889 0.5053", "Hf": "0.9838 0.9912 0.4993; 0.0135 0.7559 0.7509; 0.0183 0.7566 0.2486; 0.9799 0.4908 0.9960; 0.9803 0.4909 0.5038; 0.0125 0.2619 0.7519; 0.0144 0.2612 0.2531; 0.7652 0.9897 0.7488; 0.7653 0.9932 0.2477; 0.7314 0.7519 0.9924; 0.7366 0.7573 0.4968; 0.7680 0.4922 0.2520; 0.7349 0.2638 0.9961; 0.7339 0.2624 0.5067; 0.4847 0.9915 0.0009; 0.4848 0.9900 0.5007; 0.5172 0.7568 0.7528; 0.5172 0.7575 0.2499; 0.4854 0.4891 0.9993; 0.5183 0.2599 0.7514; 0.5183 0.2584 0.2510; 0.2663 0.9923 0.7502; 0.2674 0.9913 0.2508; 0.2342 0.7575 0.0013; 0.2341 0.7594 0.5009; 0.2643 0.4923 0.7510; 0.2667 0.4895 0.2508; 0.2355 0.2586 0.9980; 0.2317 0.2579 0.5004", "Mg": "0.7682 0.4983 0.7413", "O": "0.8664 0.8574 0.8760; 0.8835 0.8538 0.6235; 0.8667 0.8541 0.3710; 0.8910 0.8615 0.1203; 0.9339 0.5919 0.8228; 0.8165 0.5904 0.5579; 0.9378 0.5873 0.3170; 0.8172 0.5911 0.0736; 0.8738 0.3480 0.8786; 0.8808 0.3529 0.6252; 0.8669 0.3537 0.3761; 0.8824 0.3537 0.1268; 0.9373 0.0841 0.8233; 0.8163 0.0884 0.5693; 0.9347 0.0884 0.3166; 0.8188 0.0862 0.0614; 0.6152 0.8979 0.8735; 0.6326 0.8892 0.6237; 0.6171 0.8971 0.3728; 0.6360 0.8915 0.1230; 0.6799 0.6617 0.8183; 0.5601 0.6536 0.5611; 0.6852 0.6627 0.3154; 0.5636 0.6599 0.0686; 0.6121 0.3871 0.8803; 0.6243 0.4012 0.6237; 0.6140 0.3985 0.3800; 0.6341 0.3962 0.1284; 0.6862 0.1601 0.8160; 0.5678 0.1593 0.5704; 0.6864 0.1634 0.3199; 0.5695 0.1578 0.0728; 0.3660 0.8551 0.8754; 0.3828 0.8528 0.6246; 0.3683 0.8540 0.3752; 0.3831 0.8550 0.1257; 0.4319 0.5878 0.8185; 0.3193 0.5844 0.5637; 0.4380 0.5850 0.3246; 0.3158 0.5882 0.0711; 0.3644 0.3544 0.8736; 0.3847 0.3580 0.6232; 0.3693 0.3555 0.3783; 0.3843 0.3533 0.1253; 0.4336 0.0905 0.8209; 0.3172 0.0900 0.5700; 0.4340 0.0896 0.3199; 0.3154 0.0896 0.0696; 0.1114 0.8971 0.8792; 0.1334 0.8962 0.6259; 0.1184 0.8940 0.3751; 0.1322 0.8984 0.1230; 0.1862 0.6647 0.8175; 0.0694 0.6591 0.5705; 0.1875 0.6618 0.3171; 0.0680 0.6596 0.0693; 0.1190 0.3975 0.8752; 0.1325 0.3936 0.6264; 0.1173 0.3959 0.3762; 0.1334 0.3880 0.1254; 0.1831 0.1613 0.8180; 0.0651 0.1603 0.5673; 0.1838 0.1616 0.3176; 0.0616 0.1512 0.0642"}}, "notes_on_the_results": {"doubts": ["In r²SCAN and HSE06 the tetragonal cell has distorted with the cell's own period, and only 34 to 38% of the Hf and Zr that could have eight bonds keep them. That can halve its permittivity. The other methods are in a less distorted form.", "In r²SCAN+rVV10 the tetragonal cell would deform if it were wholly free, so its permittivity is only that of a held cell. The other methods weren't tested for that.", "The methods disagree widely on the tetragonal phase's mean static permittivity: from 26.6 to 73.7."]}, "run_times": ["one phase's search with PET-MAD, and its r²SCAN+rVV10 relaxations in our DFT code, 6 runs (96 atoms): 174 to 657 s each on 8 vCPUs (AMD EPYC, Intel Xeon).", "r²SCAN+rVV10 relaxations and responses to fields and strains, for 3 phases, in our DFT code (96 atoms): 4,672 s on 16 vCPUs (AMD EPYC).", "the phases relaxed again in r²SCAN, in our DFT code, with steps from PET-MAD (96 atoms): 335 s on 8 vCPUs (Intel Xeon).", "r²SCAN relaxations and responses to fields and strains, for 3 phases, in our DFT code (96 atoms): 1,850 s on 16 vCPUs (AMD EPYC).", "the phases relaxed again in PBEsol, in our DFT code, with steps from PET-MAD (96 atoms): 217 s on 8 vCPUs (Intel Xeon).", "PBEsol relaxations and responses to fields and strains, for 3 phases, in our DFT code (96 atoms): 4,142 s on 16 vCPUs (Intel Xeon).", "the phases relaxed again in LDA, in our DFT code, with steps from PET-MAD (96 atoms): 158 s on 8 vCPUs (AMD EPYC).", "LDA relaxations and responses to fields and strains, for 3 phases, in our DFT code (96 atoms): 3,754 s on 16 vCPUs (Intel Xeon).", "HSE06 relaxations and responses to fields and strains, for 3 phases, in our DFT code (96 atoms): 516 s on one H100."]}